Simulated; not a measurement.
{"formula": "Cu3Ag", "space_group": "P2_1/m", "property": "plasma frequency and Fermi velocity", "method": {"name": "r²SCAN", "program": "The DFT code and BoltzTraP2 26.3.1", "known_error": "In our tests on 28 metals, its plasma frequencies missed the measured ones by 13% in the median and were mostly too high, most of all in the magnets Fe and FeSn, at 1.7 and 2.6 times the measured."}, "notes": ["BoltzTraP2 interpolated the bands from 10745 irreducible k-points. The sums over the Fermi surface are at 300 K, without spin–orbit coupling. The plasma frequency is Drude's, unscreened. All electrons are taken to have one mean free path λ, which isn't calculated. Correlations that make electrons heavier are left out."], "caution": "The crystal's structure or ground state is in some doubt; see the notes after the results.", "structure": {"cell": {"a": 5.365, "b": 2.693, "c": 7.191, "beta": 90.62}, "sites": [["Cu", "2e", 0.1101, 0.25, 0.3843], ["Cu", "2e", 0.1231, 0.25, 0.8624], ["Cu", "2e", 0.6361, 0.25, 0.3907], ["Ag", "2e", 0.6322, 0.25, 0.862]], "relaxed_in": "r²SCAN", "starting_structure": "a calculated one from the Open Quantum Materials Database"}, "values": {"plasma_frequency_eV": 8.42, "rms_fermi_velocity_1e5_m_per_s": 11.4, "resistivity_times_mean_free_path_1e-16_ohm_m2": 8.04, "lowest_plasma_frequency_eV": 8.29, "highest_plasma_frequency_eV": 8.51, "resistivity_times_mean_free_path_along_best_axis_1e-16_ohm_m2": 7.74, "resistivity_times_mean_free_path_along_worst_axis_1e-16_ohm_m2": 8.35}, "ground_state": {"method": "r²SCAN", "program": "dft", "energy_above_hull_meV_per_atom": 93, "magnetic_order": "none"}, "notes_on_the_results": {"notes": ["The plasma frequency is 8.51 eV at 7° from a, 8.47 along b and 8.29 at 7° from the normal to the ab plane, with a root mean square of 8.42. On their own k-mesh, these sums have 0.27 states per eV and atom at the Fermi level.", "The resistivity times λ is 7.74 × 10⁻¹⁶ Ω m² along b, 8.03 at 11° from a and 8.35 at 11° from the normal to the ab plane, with a harmonic mean of 8.04.", "The remaining notes are on the crystal's structure and ground state.", "Another structure of this formula, one from OQMD in space group P4/nmm, lies 36 meV per atom below the crystal."]}, "run_times": {"this_property": ["r²SCAN single point with band energies, 24 runs (8 atoms, 400 k-points): from 7 s (bands at 198 k-points) to 24 s (bands at 953 k-points) on 16 vCPUs (AMD EPYC), summing to 6.0 min.", "BoltzTraP2, band interpolation and Boltzmann transport, 3 runs (8 atoms, 8 bands): from 9 s (198 irreducible k-points) to 18 s (1,363 irreducible k-points) on 4 vCPUs (AMD EPYC), summing to 36 s.", "BoltzTraP2, band interpolation and Boltzmann transport, 2 runs (8 atoms, 8 bands): 49 s (3,815 irreducible k-points) and 5.4 min (10,745 irreducible k-points) on 32 vCPUs (Intel Xeon).", "Together these used 5.0 vCPU-hours."]}}